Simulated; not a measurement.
{"formula": "BaSiSe3", "space_group": "P2_1/c", "property": "band gap", "method": {"name": "HSE06, without phonons or spin–orbit coupling, but for the values that name the coupling", "program": "dft", "known_error": "In our tests on 150 semiconductors to which it gave 1 to 4 eV, HSE06 missed the measured gap by 0.3 eV on average, and was up to about 1 eV too narrow in ionic ones."}, "notes": ["HSE06's band edges were sought on its k-mesh, at points where the ground state's bands lie at or near their edges, and where its own levels pointed to a narrower gap. So a place that symmetry doesn't fix is usually taken from those bands, and is only rough.", "Coordinates of k are in the reciprocal axes of the conventional cell."], "values": {"band_gap_eV": 3.21, "gap_type": "indirect", "valence_top_at": "zone-boundary point k = (0.5, 0, 0)", "conduction_bottom_at": "near k = (0.24, 0, −0.53)", "least_direct_gap_eV": 3.29, "least_direct_gap_at": "near k = (0.36, 0, −0.71)", "band_gap_with_spin_orbit_eV": 3.2}, "structure": {"cell": {"a": 6.209, "b": 9.032, "c": 12.507, "beta": 107.61}, "sites": [["Ba", "4e", 0.1424, 0.1787, 0.1912], ["Si", "4e", 0.1171, 0.6048, 0.0965], ["Se", "4e", 0.0112, 0.1652, 0.9124], ["Se", "4e", 0.2062, 0.5478, 0.9343], ["Se", "4e", 0.3542, 0.5309, 0.2581]], "relaxed_in": "r²SCAN+rVV10", "starting_structure": "a calculated one from the Alexandria database"}, "ground_state": {"method": "r²SCAN+rVV10", "program": "dft", "energy_above_hull_meV_per_atom": 88, "band_gap_eV": 2.64, "magnetic_order": "none"}, "notes_on_the_results": {"notes": ["The gap with spin–orbit coupling is HSE06's, less the 0.01 eV that the coupling takes from the gap in r²SCAN on this structure.", "The remaining notes are on the crystal's structure and ground state.", "Another structure of this formula, one from Alexandria in space group C2/m, lies 65 meV per atom below the crystal."]}, "run_times": {"this_property": ["HSE06 single point with band energies (20 atoms, 16 k-points, bands at 8 k-points): 54 s on 32 vCPUs (Intel Xeon).", "r²SCAN single point (20 atoms, 16 k-points): 26 s on 4 vCPUs (Intel Xeon).", "r²SCAN single point (20 atoms, 60 k-points): 26 s on 16 vCPUs (Intel Xeon).", "r²SCAN single point with band energies, 3 runs (20 atoms, 16 k-points): from 14 s (bands at 25 k-points) to 48 s (bands at 55 k-points) on 16 vCPUs, summing to 1.7 min.", "r²SCAN+SOC single point with band energies (20 atoms, 16 k-points, with a search for the band edges over many further k-points): 21 s on 16 vCPUs (AMD EPYC).", "Together these used 70 vCPU-minutes.", "Of these, the runs added for a study of the band edges with spin–orbit coupling (methods run: r²SCAN, r²SCAN+SOC) used 41 vCPU-minutes.", "A calculation may also rest on runs that weren't added for it."]}}